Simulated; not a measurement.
{"formula": "SrMg2S3", "space_group": "P-3m1", "property": "point defect", "of": {"defect": "Li on Sr's site"}, "method": {"name": "HSE06 supercell at one k-point, with the atoms held where r²SCAN left them after a search in PBEsol, and corrected for its size", "program": "VASP 6.6.1, with our DFT code for the band gap and the permittivities, and pydefect 0.10.1 for the correction"}, "notes": ["Charges from +1 to −1 were calculated, in a supercell of 54 atoms whose images lie 11.6 Å apart. There, at one mean-value k-point, away from Γ, VASP relaxed eleven defect structures with PBEsol, and then, with r²SCAN, the best at each charge that the defect held. A relaxation stops, often at its first step in the second functional, once it is predicted to gain under 4 meV more in the first or 8 meV in the second, and that gain is counted. One that runs out of steps may have up to 50 meV left. The size correction (after Kumagai and Oba) uses a static permittivity of 13.7 to 15.2 by axis.", "This Li has no valence electron left to give once the defect's charge is −1, so at +1 the further holes are on the host's atoms. Only the nearest neighbours are listed, so longer bonds may be left out.", "The remaining notes are on the crystal's structure and ground state.", "The gap in r²SCAN is typically 20 to 30% too narrow, by our tests."], "caution": "Some of these results are doubtful; see the notes after them.", "values": {"host_band_gap_eV": 3.54, "stable_charges": [1, -1], "transition_levels": [{"charges": "+1/-1", "above_valence_band_eV": 0.67, "below_conduction_band_eV": 2.87}]}, "structure": {"cell": {"a": 3.875, "c": 9.542}, "sites": [["Sr", "1a", 0, 0, 0], ["Mg", "2d", "1/3", "2/3", 0.3461], ["S", "1b", 0, 0, 0.5], ["S", "2d", "1/3", "2/3", 0.8029]], "relaxed_in": "r²SCAN", "starting_structure": "a calculated one from the Open Quantum Materials Database"}, "ground_state": {"method": "r²SCAN", "program": "our DFT code", "energy_above_hull_meV_per_atom": 76, "magnetic_order": "none"}, "notes_on_the_results": {"notes": ["VASP then ran HSE06 on three of the defect's structures and on the perfect cell, with the atoms held. Those are the states that were stable in r²SCAN or might become so, and the hybrid hasn't tested any other charge. The valence-band top is the perfect cell's highest level, moved by r²SCAN's step from its k-point to the true top, and the gap of 3.5 eV is HSE06's by our DFT code.", "As the Fermi level rises through the gap, the defect's charge goes from +1 to −1. (+1/−1) lies 0.67 eV above the valence-band top and 2.87 eV below the conduction-band bottom. It takes more than one electron at once (negative U), and there the charge 0 lies 0.48 eV higher.", "Counting from the valence-band top, the study from r²SCAN's energies, in the same gap, has (+1/−1) at 0.61 eV.", "At a charge of −1, it has 6 S at 2.67 to 3.12 Å, where Sr had 6 S at 2.92 Å, and lies 0.3 Å off the site. At a charge of +1, it has 5 S at 2.48 to 2.74 Å, where Sr had 6 S at 2.92 Å (of which 1 S is now 3.69 Å away), and lies 0.8 Å off the site, and 2 S atoms have moved 1.0 Å towards the defect's site, and two S have formed a bond of 2.13 Å.", "HSE06 often makes so wide a gap too narrow, by a few tenths of an eV or, in the widest, by over 2 eV, so levels may lie further from one edge or both than is given, and one just inside the true gap may be missed."], "on_the_method": {"known_error": "Only two deep acceptors' levels were checked, which were 0.06 and 0.13 eV deeper than measured."}}, "run_times": {"this_property": ["Our DFT code, r²SCAN single point (6 atoms, 72 k-points): 7 s on 4 vCPUs (Intel Xeon).", "Our DFT code, HSE06 single point with band energies (6 atoms, 50 k-points, bands at 2 k-points): 9 s on 16 vCPUs (AMD EPYC).", "Our DFT code, r²SCAN single point with band energies (6 atoms, 144 k-points, bands at 4 k-points): 8 s on 4 vCPUs (Intel Xeon).", "Our DFT code, r²SCAN DFPT Γ-point phonons, permittivity and Born charges with their ground state (6 atoms, 72 k-points, further k-points of its own for the field's response): 21 s on 4 vCPUs (Intel Xeon).", "pydefect, finite-size charge corrections, 22 runs: 2 to 4 s each on 4 vCPUs (AMD EPYC), summing to 63 s.", "Its runs, timed or not, include those on the perfect crystal, and the semilocal search for the defect's structures."]}}